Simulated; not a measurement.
{"formula": "K2MgBeAs2", "space_group": "Ibam", "property": "band gap", "method": {"name": "HSE06, without phonons or spin–orbit coupling, but for the values that name the coupling", "program": "dft", "known_error": "In our tests on 150 semiconductors to which it gave 1 to 4 eV, HSE06 missed the measured gap by 0.3 eV on average, and was up to about 1 eV too narrow in ionic ones."}, "notes": ["In our tests on 16 gaps under 4 eV, HSE06 with the coupling was 0.2 eV narrower than measured on average, and it can be 1 eV narrower in an ionic crystal.", "Coordinates of k are in the reciprocal axes of the conventional cell."], "values": {"band_gap_eV": 2.0, "gap_type": "indirect", "valence_top_at": "zone-boundary point k = (0, 1, 0)", "conduction_bottom_at": "Γ", "least_direct_gap_eV": 2.04, "least_direct_gap_at": "Γ", "band_gap_with_spin_orbit_eV": 1.92}, "structure": {"cell": {"a": 6.112, "b": 15.346, "c": 6.127}, "sites": [["K", "8j", 0.2487, 0.1753, 0], ["Mg", "4a", 0, 0, 0.25], ["Be", "4b", 0.5, 0, 0.25], ["As", "8j", 0.2202, 0.4124, 0]], "relaxed_in": "r²SCAN", "starting_structure": "a calculated one from the Alexandria database"}, "ground_state": {"method": "r²SCAN", "program": "dft", "energy_above_hull_meV_per_atom": 75, "band_gap_eV": 1.83, "magnetic_order": "none"}, "notes_on_the_results": {"notes": ["The gap with spin–orbit coupling is HSE06's, less the 0.08 eV that the coupling takes from the gap in r²SCAN on this structure."]}, "run_times": {"this_property": ["HSE06 single point with band energies (12 atoms, 32 k-points, bands at 7 k-points): 24 s on 16 vCPUs (Intel Xeon).", "r²SCAN+SOC single point with band energies (12 atoms, 32 k-points, with a search for the band edges over many further k-points): 14 s on 16 vCPUs (Intel Xeon).", "Together these used 10 vCPU-minutes.", "Of these, the runs added for a study of the band edges with spin–orbit coupling (methods run: r²SCAN+SOC) used 3.7 vCPU-minutes.", "A calculation may also rest on runs that weren't added for it."]}}